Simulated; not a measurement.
{"formula": "Sr2Co2O5", "space_group": "Ima2", "property": "magnetic moments under pressure", "method": {"name": "r²SCAN+U (U = 2.3 eV on Co), from cells of slightly less and more volume with the shape and atoms relaxed, at 0 K", "program": "dft", "known_error": "In our tests of r²SCAN on three strongly magnetic metals, the net moment's fall with pressure was within 12% of the measured one in two of them, but three times too small in YFe₂, and in 29 crystals whose d ln m/d ln V was 1 or more, another meta-GGA found no magnetic order in half, and typically differed by a factor of two in the rest."}, "notes": ["The remaining notes are on the crystal's structure and ground state.", "A real form can lie above another if it is made at high pressure or temperature. DFT can also misrank two forms, as r²SCAN puts rutile above anatase, and hcp Co above bcc.", "r²SCAN+U can choose the wrong magnetic order, or give one to a crystal that really has none."], "caution": "Some of these results are doubtful; see the notes after them.", "values": {"hydrostatic_bulk_modulus_GPa": 109}, "structure": {"cell": {"a": 16.098, "b": 5.471, "c": 5.367}, "sites": [["Sr", "8c", 0.1098, 0.0094, 0], ["Co", "4a", 0, 0, 0.4979], ["Co", "4b", 0.25, 0.5624, 0.0355], ["O", "4b", 0.25, 0.6185, 0.3901], ["O", "8c", 0.0043, 0.7486, 0.2494], ["O", "8c", 0.1436, 0.0312, 0.4877]], "relaxed_in": "r²SCAN+U (U = 2.3 eV on Co)", "starting_structure": "a measured one from the Crystallography Open Database"}, "ground_state": {"method": "r²SCAN+U", "program": "dft", "energy_above_hull_meV_per_atom": 28, "magnetic_order": "ferrimagnetic", "kind_of_order_is_decided_in_this_method": false}, "notes_on_the_results": {"notes": ["With 2% less and more volume (steps of 0.02 in ln V), and the shape and atoms relaxed, in the same magnetic order, the pressure changes by +2.28 and −2.09 GPa, which is a bulk modulus of 109 GPa. Each 1% of volume changes a by 0.20%, b by 0.42% and c by 0.38%.", "The integral of the spin density's size, which is 0.70 μB per atom, changes by −0.05% when squeezed and by +0.21% when stretched, so d ln m/d ln V is 0.06. The net moment changes by +0.025 and −0.028 μB per formula unit.", "Its elastic constants didn't settle whether the structure is mechanically stable, and these results are for it with its symmetry kept.", "The remaining notes are on the crystal's structure and ground state.", "Another structure of this formula, one from the Materials Project in space group Pnma, lies 26 meV per atom below the crystal.", "The magnetic order is undecided, since the lowest states are too close to rank with confidence.", "The crystal comes out as a metal with its U, which suits insulators: a U favours moments, and an order of charges or orbitals that would open a gap can be missed."]}, "run_times": {"this_property": ["r²SCAN+U relaxation in a fixed cell, 6 runs (18 atoms, 392 k-points, spin-polarised): from 94 s (4 steps) to 2.9 min (5 steps) on 16 vCPUs (AMD EPYC), summing to 12 min."]}}